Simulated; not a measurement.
{"formula": "DyTiGe", "space_group": "P4/nmm", "property": "electron–phonon coupling and superconductivity", "method": {"name": "An attempt at harmonic phonons and their coupling to the electrons by linear response in r²SCAN, without spin–orbit coupling, and then at the isotropic Eliashberg equations, with an assumed μ* of 0.13, the conventional value (arXiv:cond-mat/9604124), which we take at the phonons' root mean square energy", "program": "our DFT code", "known_error": "In our tests on 39 superconductors it gave 0.3 to 5.5 times the measured transition temperature, and typically 1.3 times, on 20 its λ was typically 1.5 times the value inferred from experiment, and a few metals that hardly superconduct, or don't, got transitions of up to 12 K, but no crystal in those tests has 4f moments."}, "notes": ["With an eighth of the points on the mesh for the Fermi surface, λ comes out within 1%. The full mesh's density of states is within 3% of the converged one. The phonons' own mesh wasn't refined. At q = (0, 0, 0.5), q = (0.5, 0, 0.5) and q = (0.5, 0.5, 0.5) in the reciprocal axes of the cell that is given, where a distortion would double the primitive cell, the phonons are merely interpolated, so an instability there could be missed.", "The 4f moments of Dy, which would break the pairs and could remove any transition, are left out.", "The remaining notes are on the crystal's structure and ground state.", "Dy is calculated as trivalent, with its 4f electrons held in the core, so their moment and levels are left out. Its PAW file is pslibrary's, regenerated with an added f projector that was set by agreement with VASP.", "r²SCAN can give a metal moments that are too large, or that the real one lacks, and can choose the wrong order."], "caution": "Some of these results are doubtful; see the notes after them.", "values": {"electron_phonon_coupling_lambda": null, "superconducting_temperature_without_4f_moments_K": null}, "structure": {"origin_choice": 2, "cell": {"a": 4.033, "c": 7.716}, "sites": [["Dy", "2c", 0.25, 0.25, 0.348], ["Ti", "2a", 0.75, 0.25, 0], ["Ge", "2c", 0.25, 0.25, 0.7577]], "relaxed_in": "r²SCAN", "starting_structure": "a measured one from the Crystallography Open Database"}, "ground_state": {"method": "r²SCAN", "program": "our DFT code", "energy_above_hull_meV_per_atom": 0, "magnetic_order_without_4f_moments": "ferromagnetic"}, "notes_on_the_results": {"notes": ["No value is given. The ground state has moments, which a run in PBEsol didn't keep, and this calculation is of the crystal without them.", "The run's numbers follow all the same. They may be far off.", "Our DFT code relaxed the crystal again in r²SCAN, where its volume is 0.4% smaller. Linear response gave its harmonic phonons and their coupling to the electrons, on a mesh that stands for a supercell 11 Å wide. The electrons' smearing of 0.4 eV, with which the phonons were calculated, can hide a weak charge-density wave. For the sums over the Fermi surface, the phonons and their coupling were interpolated onto a much denser mesh.", "Coupling: λ = 0.32, with 0.76 states per eV per atom at r²SCAN's Fermi level. The phonons that couple have a logarithmic mean of 16.8 meV and a root mean square of 20.1 meV, so λ⟨ω²⟩ = 129 meV². That product goes inversely as the mass of the atoms that move, so it weighs light atoms most, and compares the strength of scattering only between crystals of like masses. The highest phonon is 34.7 meV.", "Phonons under 17.3 meV give half of λ. By wavevector, the 43% of the zone that couples most strongly gives half. The three lowest of the 18 branches give 21%. By the atoms that move, Dy gives 0.11, Ti gives 0.11 and Ge gives 0.10.", "Transition: the isotropic Eliashberg equations give none down to 0.1 K with an assumed repulsion of μ* = 0.13, and 0.15 K with 0.10.", "The coupling makes the electrons 1 + λ = 1.32 times as heavy, and with that their heat capacity over the temperature is γ = 7.12 mJ/(mol K²) per formula unit. The bands alone give a plasma energy of E = 2.5 eV and a Fermi speed of v = 0.26 × 10⁶ m/s, in the mean over directions. With no isotropic transition, no gap, penetration depth or coherence length is given.", "The remaining notes are on the crystal's structure and ground state.", "Learned potentials relaxed some other structures of this formula and put them higher, and DFT didn't calculate them, so one may still be lower.", "A non-collinear magnetic order, of which none was calculated, is likely to be lower."]}, "run_times": {"this_property": ["Our DFT code, r²SCAN single point, 2 runs (6 atoms): 5 s (64 k-points) and 15 s (720 k-points) on 4 vCPUs (Intel Xeon).", "Our DFT code, r²SCAN relaxation (6 atoms, 294 k-points, 5 steps): 15 s on 4 vCPUs (Intel Xeon).", "Our DFT code, r²SCAN DFPT electron–phonon coupling with its ground state, Boltzmann resistivity and Eliashberg equations (6 atoms, 216 k-points, 8-point q-mesh, 4,096-point fine k- and q-mesh): 34 min on 16 vCPUs (Intel Xeon).", "Together these used 9.2 vCPU-hours."]}}